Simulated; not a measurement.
{"formula": "SrPb2(BO3)2", "space_group": "P-3", "property": "one free layer's structure and bands, and the energy to peel it off the crystal", "method": {"name": "r²SCAN+rVV10, with HSE06 for the gap that is marked so", "program": "dft", "known_error": "In our tests its exfoliation energies lay within the wide scatter of measurements for three crystals and 35% under the one measurement for a fourth, the gaps of 11 monolayers were on average a fifth narrower than tunnelling spectra give on a substrate (which itself narrows them), and the ionisation energies of three dichalcogenides were within 0.15 eV of the usual values on a substrate, so that with the narrow gaps their affinities came out 0.4 to 0.6 eV too large, while wide-gap BN's ionisation energy was 1.5 eV too small. Those tests were all without HSE06."}, "notes": ["The layer's other figures leave out spin–orbit coupling.", "The layer was relaxed with about 14 Å of vacuum between its images, keeping its symmetry, and wasn't tested for distortions or unstable vibrations. Its cell is converged to about 0.3% by its stress, with any steps made between relaxations in fixed cells.", "The space group and the ground state are the bulk crystal's, as are the sizes of the errors in the later notes, though their warnings about the method hold for the layer too.", "The remaining notes are on the crystal's structure and ground state.", "The gap in r²SCAN+rVV10 is typically 20 to 30% too narrow, by our tests."], "caution": "Some of these results are doubtful; see the notes after them.", "structure": {"free_layer": {"layer_group_in_its_standard_setting": "p-3", "cell": {"a": 5.091, "b": 5.091, "gamma": 120.0}, "columns": ["element", "x", "y", "height_Å"], "atoms": [["Sr", 0.0, 0.0, 0.0], ["Pb", 0.3333, 0.6667, -2.818], ["Pb", 0.6667, 0.3333, 2.818], ["B", 0.6667, 0.3333, -1.609], ["B", 0.3333, 0.6667, 1.609], ["O", 0.4037, 0.3478, -1.596], ["O", 0.6522, 0.0559, -1.596], ["O", 0.9441, 0.5963, -1.596], ["O", 0.0559, 0.4037, 1.596], ["O", 0.3478, 0.9441, 1.596], ["O", 0.5963, 0.6522, 1.596]], "relaxed_in": "r²SCAN+rVV10"}, "bulk_crystal": {"cell": {"a": 5.104, "c": 8.218}, "sites": [["Sr", "1a", 0, 0, 0], ["Pb", "2d", "1/3", "2/3", 0.3413], ["B", "2d", "1/3", "2/3", 0.8045], ["O", "6g", 0.0572, 0.4035, 0.8064]], "relaxed_in": "r²SCAN+rVV10", "starting_structure": "a calculated one from the Alexandria database"}}, "values": {"exfoliation_energy_meV_per_Å2": 13.7, "exfoliation_energy_meV_per_atom": 28, "exfoliation_energy_from_a_better_stacking_meV_per_Å2": 14.3, "layer_band_gap_eV": 4.3, "layer_gap_is_direct": true, "layer_valence_top_at": "M", "layer_conduction_bottom_at": "M", "layer_band_gap_hse06_eV": 5.03, "layer_band_gap_with_spin_orbit_eV": 4.2, "layer_ionisation_energy_eV": 5.3, "layer_electron_affinity_eV": 1.01, "layer_magnetic_order": "none", "layer_thickness_between_outermost_nuclei_Å": 5.64, "layer_strain_when_freed_percent": -0.3, "layer_spacing_in_the_crystal_Å": 8.22, "shortest_contact_between_layers_Å": 3.81}, "ground_state": {"method": "r²SCAN+rVV10", "program": "dft", "energy_above_hull_meV_per_atom": 38, "magnetic_order": "none"}, "notes_on_the_results": {"notes": ["By an estimate from runs of rigid layers, the crystal would gain 0.7 meV/Å² by sliding its layers to another stacking.", "Where the edges lie is less sure than the gap, since other valleys may come close.", "In HSE06, by the DFT code, at the same positions and without spin–orbit coupling, the layer's gap is 5.03 eV, direct or nearly so. The crystal's gap in HSE06 is 4.35 eV.", "In the DFT code's r²SCAN+rVV10, the layer's gap is 4.20 eV with spin–orbit coupling and 4.29 eV without.", "The shortest contact between the crystal's layers is Pb–B, which may be partly a chemical bond, unlike those in the van der Waals crystals of our tests."]}, "run_times": {"this_property": ["r²SCAN+rVV10 single point, 8 runs (11 atoms): from 9 s to 22 s (both of those: 100 k-points) on 4 vCPUs, summing to 1.8 min.", "r²SCAN+rVV10 relaxation in a fixed cell, 3 runs (11 atoms, 25 k-points, cell with vacuum, 5 steps): 7 to 8 s each on 16 vCPUs (AMD EPYC), summing to 22 s.", "r²SCAN+rVV10 single point with band energies, 2 runs (11 atoms, 25 k-points, bands at 42 k-points, cell with vacuum): 7 to 8 s each on 16 vCPUs (AMD EPYC).", "r²SCAN+rVV10 single point with band energies, 2 runs (11 atoms, 25 k-points, bands at 22 k-points, cell with vacuum): 13 to 14 s each on 4 vCPUs (AMD EPYC).", "HSE06 single point with band energies, 2 runs (11 atoms, bands at 2 k-points): 18 s (16 k-points, cell with vacuum) and 18 s (36 k-points) on 16 vCPUs.", "r²SCAN+rVV10+SOC single point with band energies (11 atoms, 16 k-points, bands at 11 k-points, cell with vacuum): 10 s on 16 vCPUs (Intel Xeon).", "Together these used 31 vCPU-minutes."]}}